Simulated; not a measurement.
{"material": "amorphous Sc₂₈Al₂₅Hf₂₅Sr₂₂ oxynitride with 25% N", "family": "amorphous high-κ oxides", "design": {"base": "Hf", "second": "Sr", "second_percent": 22, "third": "Al", "third_percent": 25, "fourth": "Sc", "fourth_percent": 28, "nitrogen": 25}, "nominal_atomic_percent": {"Al": 10.65, "Hf": 10.65, "N": 14.35, "O": 43.04, "Sc": 11.93, "Sr": 9.37}, "method": "One cell of this glass, which learned potentials quenched from the melt and DFT then relaxed. One cell's values scatter about the glass's. Springs kept the hot anions from pairing. So fast a quench leaves more disorder than a real glass has, and the composition may really crystallise or unmix. VASP then calculated the cells in r²SCAN+rVV10 at one k-point, without spin. A cell counts as relaxed if no force is over 0.15 eV/Å. A learned potential proposes how the ions follow a strain or a field, and directions in which it slides are pinned. That can leave one cell's modulus a fifth too high. The moduli are Voigt's averages, an upper bound. Neighbours are counted within 1.32 times the cation's usual distance to its three nearest anions, and their means are over the cations. The mean bond length averages each kind of bond's median. The formation energy is from the elements' crystals and molecules, whose runs had their own cutoff and k-meshes, with no correction. The electrons' responses are plain r²SCAN's. The spectrum is of independent electrons on a finer mesh, with the empty bands raised by HSE06's shift. Tauc's line is fitted where α is 30,000 to 200,000 per cm, and no gap is given where it ends well below the cells' lowest transitions. The index is at 633 nm, from ε∞ in a finite field, with that spectrum's dispersion.", "check_against_measurements": {"summary": "Against measurements on dense films and bulk glasses of oxides and oxynitrides, this method's mean error, and its root-mean-square error in a change, were: density 1% low and 5% (45 cases); Young's modulus 18% low and 21% (29 cases); index 1% high and 3% (34 cases); dielectric constant κ 3% low and 37% (76 cases); Tauc gap 13% low and 23% (31 cases, and 1 with no value). Over amorphous materials of all sorts, they were 1% high and 2% for 50 bond lengths, and 1% high and 13% for 53 coordination numbers. No formation energy or thermal conductivity was compared.", "properties": {"density": {"bar": "met", "least_change_taken_as_resolved": "12%"}, "Young's modulus": {"bar": "missed, with an error in a change of 21% (23% among films), against a bar of 11% and 64% for predicting no change", "least_change_taken_as_resolved": "26%"}, "refractive index": {"bar": "missed, with an error in a change of 4.1% among films, against a bar of 3.5% and 19% for predicting no change", "least_change_taken_as_resolved": "7%"}, "dielectric constant κ": {"bar": "missed, with an error in a change of 37% (45% among films), against a bar of 15% and 90% for predicting no change", "least_change_taken_as_resolved": "57%"}, "Tauc gap": {"bar": "missed, with an error in a change of 23%, against a bar of 9% and 39% for predicting no change", "least_change_taken_as_resolved": "26%"}, "mean bond length": {"bar": "missed, with an error in a change of 2.7% among films, against a bar of 2% and 22% for predicting no change", "least_change_taken_as_resolved": "4%"}, "mean coordination number": {"bar": "missed, with an error in a change of 13% (15% among films), against a bar of 10% and 69% for predicting no change", "least_change_taken_as_resolved": "17%"}}}, "atoms_in_the_cell": {"Al": 10, "Hf": 11, "N": 14, "O": 43, "Sc": 12, "Sr": 9}, "density_g_per_cm3": 5.516, "youngs_modulus_gpa": 120.831, "mean_coordination": 5.571, "mean_bond_length_angstrom": 2.21, "formation_energy_ev_per_atom": -3.017, "static_dielectric_constant": 17.263, "refractive_index": 2.06, "tauc_gap_ev": 3.833, "bulk_modulus_gpa": 101.477, "shear_modulus_gpa": 46.418, "electronic_dielectric_constant": 4.069, "hse06_gap_between_levels_at_gamma_ev": 3.975, "failures": [], "structure_from_the_learned_potential": {"cubic_cell_side_angstrom": 11.042, "positions_angstrom": {"Al": [[4.908, 7.45, 7.637], [8.436, 8.279, 0.554], [5.226, 1.62, 5.555], [4.036, 9.609, 4.849], [2.023, 2.228, 10.22], [2.404, 5.643, 6.065], [4.736, 4.317, 6.842], [7.099, 4.378, 4.879], [6.021, 7.323, 10.398], [0.966, 3.155, 4.894]], "Hf": [[6.68, 5.775, 2.126], [9.696, 4.245, 2.731], [6.584, 3.696, 10.307], [9.158, 5.69, 10.36], [2.222, 8.667, 6.856], [5.797, 8.921, 2.578], [7.332, 10.881, 10.269], [7.311, 5.587, 7.816], [8.865, 1.919, 4.894], [8.822, 0.102, 2.193], [4.651, 0.941, 0.939]], "N": [[6.864, 2.392, 4.869], [6.623, 7.3, 3.577], [6.767, 5.701, 9.92], [3.79, 5.82, 7.299], [4.215, 8.641, 6.445], [8.562, 6.547, 1.21], [0.204, 1.868, 9.972], [3.992, 2.977, 5.861], [7.99, 9.269, 2.041], [5.661, 4.541, 3.4], [9.169, 0.314, 0.128], [9.148, 6.187, 8.263], [8.347, 5.252, 3.773], [6.773, 7.51, 7.492]], "O": [[10.881, 0.017, 2.366], [4.102, 8.18, 3.612], [9.748, 8.883, 6.93], [5.714, 10.098, 4.187], [5.541, 7.183, 1.061], [2.503, 0.965, 0.436], [1.944, 3.039, 3.468], [3.179, 5.586, 4.453], [9.221, 1.546, 6.87], [1.402, 7.091, 5.922], [2.938, 1.852, 8.672], [0.124, 5.645, 10.008], [6.675, 0.863, 1.354], [6.032, 5.261, 5.99], [0.299, 5.32, 2.675], [10.36, 7.971, 3.998], [8.708, 2.22, 2.701], [5.822, 3.648, 8.173], [1.138, 4.395, 6.168], [8.217, 4.074, 6.512], [10.011, 4.065, 0.682], [1.649, 10.514, 7.372], [4.521, 1.988, 2.668], [4.354, 10.1, 1.509], [0.807, 9.705, 10.47], [10.312, 3.298, 4.459], [3.907, 0.391, 5.325], [5.177, 0.048, 10.061], [2.22, 3.846, 10.864], [1.773, 6.909, 0.582], [1.0, 1.514, 5.557], [8.596, 3.768, 9.469], [9.602, 7.987, 10.272], [2.177, 9.561, 4.747], [4.639, 7.697, 9.406], [5.936, 1.051, 7.122], [8.036, 10.338, 8.542], [8.774, 0.041, 4.358], [7.164, 3.872, 1.142], [7.185, 1.776, 9.533], [1.941, 7.872, 8.709], [7.112, 8.737, 10.461], [4.883, 2.675, 10.676]], "Sc": [[3.779, 3.705, 3.851], [0.933, 5.016, 0.757], [4.924, 1.642, 8.862], [2.55, 1.154, 6.681], [7.524, 2.351, 7.536], [9.468, 2.367, 10.736], [8.573, 8.245, 8.391], [0.357, 0.232, 0.398], [6.544, 2.604, 2.687], [8.705, 7.483, 3.16], [4.99, 6.628, 4.63], [0.615, 7.718, 10.179]], "Sr": [[7.055, 9.84, 6.186], [10.473, 10.91, 8.369], [1.695, 7.38, 3.264], [3.259, 9.486, 10.353], [10.131, 6.48, 5.883], [10.846, 10.039, 5.026], [3.157, 5.75, 9.689], [10.629, 3.824, 7.987], [2.254, 0.671, 3.243]]}}, "structure_relaxed_by_dft": {"cubic_cell_side_angstrom": 11.02, "positions_angstrom": {"Al": [[4.901, 7.439, 7.645], [8.434, 8.264, 0.564], [5.213, 1.594, 5.529], [4.029, 9.618, 4.829], [2.012, 2.233, 10.191], [2.412, 5.631, 6.075], [4.731, 4.307, 6.845], [7.085, 4.359, 4.881], [6.006, 7.309, 10.42], [0.954, 3.157, 4.877]], "Hf": [[6.664, 5.748, 2.157], [9.665, 4.249, 2.716], [6.57, 3.684, 10.272], [9.123, 5.682, 10.356], [2.219, 8.655, 6.816], [5.785, 8.922, 2.563], [7.302, 10.841, 10.235], [7.288, 5.578, 7.788], [8.874, 1.913, 4.875], [8.786, 0.108, 2.181], [4.631, 0.945, 0.929]], "N": [[6.867, 2.36, 4.903], [6.601, 7.313, 3.616], [6.768, 5.706, 9.916], [3.793, 5.81, 7.31], [4.224, 8.588, 6.397], [8.545, 6.531, 1.222], [0.192, 1.892, 9.936], [3.997, 2.961, 5.86], [7.976, 9.241, 2.05], [5.684, 4.465, 3.397], [9.164, 0.292, 0.116], [9.14, 6.165, 8.223], [8.307, 5.262, 3.765], [6.763, 7.504, 7.464]], "O": [[10.857, 0.038, 2.361], [4.085, 8.2, 3.598], [9.764, 8.861, 6.906], [5.698, 10.112, 4.173], [5.522, 7.164, 1.103], [2.497, 0.971, 0.423], [1.948, 3.036, 3.464], [3.212, 5.592, 4.473], [9.204, 1.528, 6.851], [1.398, 7.062, 5.913], [2.933, 1.858, 8.656], [0.117, 5.627, 9.973], [6.67, 0.829, 1.347], [6.012, 5.236, 5.98], [0.306, 5.304, 2.673], [10.346, 7.942, 3.995], [8.691, 2.225, 2.704], [5.825, 3.634, 8.165], [1.162, 4.368, 6.165], [8.208, 4.062, 6.482], [9.985, 4.058, 0.673], [1.69, 10.504, 7.388], [4.518, 1.976, 2.676], [4.311, 10.083, 1.502], [0.793, 9.679, 10.45], [10.288, 3.335, 4.452], [3.868, 0.398, 5.292], [5.168, 0.042, 10.041], [2.229, 3.842, 10.848], [1.756, 6.893, 0.578], [0.964, 1.511, 5.534], [8.562, 3.774, 9.453], [9.57, 7.944, 10.247], [2.165, 9.539, 4.761], [4.644, 7.695, 9.406], [5.906, 1.018, 7.101], [8.019, 10.298, 8.514], [8.75, 0.032, 4.34], [7.156, 3.864, 1.138], [7.185, 1.763, 9.503], [1.954, 7.86, 8.679], [7.093, 8.717, 10.47], [4.877, 2.655, 10.653]], "Sc": [[3.782, 3.713, 3.86], [0.921, 4.999, 0.751], [4.917, 1.631, 8.83], [2.531, 1.179, 6.662], [7.496, 2.331, 7.474], [9.42, 2.359, 10.701], [8.566, 8.215, 8.352], [0.34, 0.231, 0.392], [6.517, 2.586, 2.691], [8.68, 7.462, 3.168], [4.973, 6.725, 4.71], [0.608, 7.693, 10.139]], "Sr": [[7.085, 9.816, 6.135], [10.456, 10.888, 8.347], [1.702, 7.366, 3.253], [3.235, 9.499, 10.28], [10.121, 6.423, 5.852], [10.814, 10.011, 4.989], [3.151, 5.759, 9.695], [10.598, 3.841, 7.976], [2.236, 0.676, 3.223]]}}, "run_times": ["melt and quench on the learned potential PET-MAD-S 1.6 (with VASP's single points, to correct its pressure), 6 runs (99 to 103 atoms): 6,937 to 10,936 s each on 4 vCPUs (AMD EPYC).", "r²SCAN+rVV10 relaxation in VASP, 6 runs (99 to 103 atoms): 539 to 1,393 s each on 16 vCPUs (AMD EPYC, Intel Xeon).", "r²SCAN response to a field in VASP, 4 runs (99 to 103 atoms): 1,014 to 4,088 s each on 16 vCPUs (AMD EPYC, Intel Xeon).", "r²SCAN+rVV10 force constants in VASP, 4 runs (99 to 103 atoms): 570 to 2,225 s each on 16 vCPUs (AMD EPYC).", "r²SCAN+rVV10 elastic constants in VASP, 6 runs (99 to 103 atoms): 1,191 to 1,968 s each on 16 vCPUs (AMD EPYC, Intel Xeon).", "HSE06 levels in VASP, 4 runs (99 to 103 atoms): 224 to 359 s each on 16 vCPUs (AMD EPYC, Intel Xeon).", "r²SCAN optical spectrum in VASP, 4 runs (99 to 103 atoms): 589 to 909 s each on 16 vCPUs (AMD EPYC, Intel Xeon)."]}